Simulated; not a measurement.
{"formula": "Mo2Se3S", "space_group": "P3m1", "property": "point defect", "of": {"defect": "Se on S's site"}, "method": {"name": "DD-RSH-CAM supercell at one k-point, with the atoms held where r²SCAN+rVV10 left them after a search in PBEsol, and corrected for its size", "program": "VASP 6.6.1, with our DFT code for the band gap and the permittivities, and pydefect 0.10.1 for the correction", "known_error": "This sort of defect wasn't checked systematically, but donors' levels deeper than 0.1 eV were 0.4 eV from measured ones on average, and anion vacancies' 0.2 eV."}, "notes": ["Charges from +2 to −2 were calculated, in a supercell of 54 atoms whose images lie 9.8 Å apart. There, at one mean-value k-point, away from Γ, VASP relaxed eleven defect structures with PBEsol, and then, with r²SCAN+rVV10, the best at each charge that the defect held. A relaxation stops, often at its first step in the second functional, once it is predicted to gain under 4 meV more in the first or 8 meV in the second, and that gain is counted. One that runs out of steps may have up to 50 meV left. The size correction (after Kumagai and Oba) uses a static permittivity of 6.6 to 16.1 by axis.", "VASP then ran DD-RSH-CAM on one of the defect's structures and on the perfect cell, with the atoms held. Those are the states that were stable in r²SCAN or might become so, and the hybrid hasn't tested any other charge. The valence-band top is the perfect cell's highest level, moved by r²SCAN's step from its k-point to the true top, and the gap of 1.2 eV is DD-RSH-CAM's by our DFT code. DD-RSH-CAM's share of exact exchange falls from 100% at short range to 8% at long range, which is the inverse of the crystal's electronic permittivity, and is half way between at 0.4 Å. Where a band edge is made of d levels whose shell isn't full, DD-RSH-CAM's gap can be far too wide: by 1 to 3 eV in the monoxides from MnO to NiO (Liu et al., 2020, J. Phys.: Condens. Matter 32, 015502). In our tests it is 0.7 eV too wide in TiO₂, whose shell is empty, and in LiCoO₂, whose cobalt has no moment, it is 6.5 eV where HSE06 gives 4.2.", "An electron that might trap itself beside it wasn't sought. Only the nearest neighbours are listed, so longer bonds may be left out."], "caution": "The crystal's structure or ground state is in some doubt; see the notes after the results.", "values": {"host_band_gap_eV": 1.23, "stable_charges": [0], "transition_levels": []}, "structure": {"cell": {"a": 3.271, "c": 12.923}, "sites": [["Mo", "1a", 0, 0, 0], ["Mo", "1b", "1/3", "2/3", 0.4902], ["Se", "1a", 0, 0, 0.361], ["Se", "1a", 0, 0, 0.6193], ["Se", "1b", "1/3", "2/3", 0.8699], ["S", "1b", "1/3", "2/3", 0.117]], "relaxed_in": "r²SCAN+rVV10", "starting_structure": "a calculated one from the Open Quantum Materials Database"}, "ground_state": {"method": "r²SCAN+rVV10", "program": "our DFT code", "energy_above_hull_meV_per_atom": 7, "magnetic_order": "none"}, "notes_on_the_results": {"notes": ["The defect is neutral at every Fermi level, with no level found in the gap. No positive state was found to be stable in the gap. No negative state was found to be stable in the gap.", "Counting from the valence-band top, the study from r²SCAN+rVV10's energies, in HSE06's gap of 1.2 eV, has no level in the gap.", "At a charge of 0, it has 3 Mo at 2.54 Å, where S had 3 Mo at 2.42 Å.", "The remaining notes are on the crystal's structure and ground state.", "At its size, the gap in r²SCAN+rVV10 is typically 20 to 40% too narrow, by our tests, and can be under half the real one."]}, "run_times": {"this_property": ["Our DFT code, r²SCAN DFPT permittivity and Born charges with their ground state (6 atoms, 225 k-points, 225-point k-mesh for the density and further k-points of its own for the field's response): 12 s on 16 vCPUs (AMD EPYC).", "Our DFT code, RPA@r²SCAN dielectric matrix at one q-point with its ground state (6 atoms, 9 k-points, 1,075 empty bands, 150 eV screening cutoff): 21 s on 16 vCPUs (AMD EPYC).", "Our DFT code, DD-RSH-CAM single point, 2 runs (6 atoms, 144 k-points): 37 to 49 s each on 16 vCPUs (AMD EPYC).", "Our DFT code, DD-RSH-CAM's screened stand-in single point with band energies (6 atoms, 144 k-points, bands at 2 k-points): 52 s on 16 vCPUs (AMD EPYC).", "Our DFT code, r²SCAN single point, 2 runs (6 atoms): 4 s (98 k-points) and 7 s (432 k-points) on 4 vCPUs (AMD EPYC).", "Our DFT code, r²SCAN single point with band energies, 3 runs (6 atoms, 225 k-points): from 5 s (bands at 12 k-points) to 13 s (bands at 123 k-points) on 4 vCPUs (AMD EPYC), summing to 27 s.", "Our DFT code, HSE06 single point with band energies (6 atoms, 144 k-points, bands at 2 k-points): 42 s on 16 vCPUs (AMD EPYC).", "Our DFT code, HSE06 single point (6 atoms, 144 k-points): 31 s on 16 vCPUs (AMD EPYC).", "Our DFT code, r²SCAN DFPT Γ-point phonons, permittivity and Born charges with their ground state (6 atoms, 225 k-points, 225-point k-mesh for the density and further k-points of its own for the field's response): 28 s on 16 vCPUs (AMD EPYC).", "pydefect, finite-size charge corrections, 10 runs: 2 to 3 s each on 4 vCPUs (AMD EPYC), summing to 22 s.", "Its runs, timed or not, include those on the perfect crystal, and the semilocal search for the defect's structures."]}}